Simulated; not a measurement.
{"material": "amorphous Ta₆₂Zr₂₇Si₆Ba₅ oxide", "nominal_atomic_percent": {"Ba": 1.53, "O": 69.33, "Si": 1.84, "Ta": 19.02, "Zr": 8.28}, "how_its_cells_were_made": "The learned potential PET-MAD-S 1.6 cooled 6 melts of about 100 atoms (starting temperature 4100 to 4500 K) at 91 to 98 K/ps, with its pressure corrected to DFT's, to 45% of their starting temperature, and then to 300 K in a few ps. VASP, in r²SCAN+rVV10 without spin, then relaxed each glass's atoms and volume at 0 K. Springs kept the hot anions from pairing. So fast a quench leaves more disorder than a real glass has, and the composition may really crystallise or unmix.", "cell": "Number 2 of 6. One cell's values scatter about the glass's.", "atoms_in_the_cell": {"Ba": 1, "O": 71, "Si": 2, "Ta": 20, "Zr": 8}, "structure": {"method": "A learned potential's quench, last relaxed in r²SCAN+rVV10 by our DFT code.", "cubic_cell_side_angstrom": 11.296, "positions_angstrom": {"Ba": [[2.08, 4.01, 0.79]], "O": [[5.69, 3.95, 5.31], [7.3, 2.33, 7.12], [0.59, 6.18, 1.17], [6.27, 10.74, 5.77], [5.81, 1.67, 0.12], [6.42, 6.18, 6.99], [11.18, 9.37, 5.21], [7.44, 11.19, 1.73], [2.4, 4.69, 8.53], [8.35, 2.22, 1.37], [6.35, 1.22, 3.65], [0.99, 5.41, 3.81], [5.07, 3.84, 8.08], [4.32, 3.45, 2.54], [4.48, 11.08, 7.55], [1.97, 7.57, 5.15], [5.17, 6.49, 9.48], [3.48, 9.99, 5.21], [7.53, 4.45, 8.83], [0.88, 5.47, 6.51], [4.46, 4.31, 10.8], [5.3, 9.87, 3.14], [6.85, 4.54, 0.36], [9.15, 0.1, 10.18], [2.35, 1.34, 0.86], [6.48, 7.39, 4.48], [4.63, 1.82, 9.34], [3.47, 8.36, 8.64], [1.76, 10.06, 7.5], [9.64, 6.29, 4.43], [7.24, 4.25, 3.02], [9.72, 9.08, 0.03], [2.52, 1.87, 7.14], [10.44, 0.89, 2.73], [7.43, 8.65, 1.96], [9.37, 4.28, 11.14], [9.78, 0.03, 7.03], [1.84, 8.75, 11.22], [9.15, 6.32, 1.68], [3.25, 6.39, 0.85], [11.29, 11.25, 0.34], [8.68, 8.45, 6.45], [5.09, 8.2, 1.0], [8.32, 4.75, 6.04], [1.42, 0.34, 5.26], [9.86, 2.78, 8.26], [0.04, 9.92, 9.41], [1.48, 2.21, 3.05], [7.81, 2.16, 9.93], [0.15, 4.49, 9.74], [1.56, 10.48, 2.62], [5.66, 6.04, 2.22], [2.38, 2.37, 9.96], [2.97, 8.27, 2.83], [7.25, 7.11, 10.96], [8.79, 2.4, 4.58], [3.65, 6.27, 6.76], [3.8, 1.23, 4.96], [10.04, 4.24, 2.74], [6.66, 10.43, 10.83], [5.86, 8.8, 7.46], [4.37, 10.95, 0.85], [8.69, 10.6, 4.33], [4.02, 5.96, 4.07], [2.86, 10.84, 9.89], [7.12, 11.05, 8.21], [0.4, 7.99, 2.85], [0.16, 2.95, 5.44], [2.79, 3.84, 5.23], [1.05, 7.41, 8.98], [10.01, 5.76, 8.16]], "Si": [[5.95, 10.41, 7.35], [10.38, 10.39, 10.61]], "Ta": [[0.81, 0.65, 1.91], [1.86, 9.18, 9.28], [10.89, 6.26, 2.93], [3.25, 3.03, 8.47], [4.86, 7.23, 7.86], [7.5, 0.82, 0.01], [5.34, 4.51, 3.49], [6.66, 4.07, 6.92], [5.18, 0.07, 4.39], [2.42, 5.78, 5.36], [1.79, 2.26, 4.88], [5.88, 9.89, 1.2], [9.47, 4.28, 9.24], [2.84, 11.23, 6.59], [9.57, 9.96, 5.81], [8.48, 7.81, 0.75], [8.42, 4.13, 1.5], [0.69, 5.69, 8.39], [1.92, 7.58, 1.35], [3.65, 0.89, 10.84]], "Zr": [[5.33, 6.08, 0.17], [7.9, 6.81, 5.66], [9.84, 3.97, 4.82], [1.68, 9.32, 4.3], [8.58, 1.15, 8.19], [6.03, 3.35, 10.03], [8.47, 0.99, 3.25], [4.96, 7.66, 3.18]]}}, "density": {"method": "The volume that VASP's r²SCAN+rVV10 gave after the learned potential's quench.", "known_error": "It was 4% from the measured density (root mean square) in 45 oxide glasses and dense films.", "g_per_cm3": 6.54}, "thermal_conductivity": {"method": "Calculated by the harmonic theory of Allen and Feldman, in r²SCAN+rVV10 without spin, by our plane-wave PAW DFT code. That relaxed the cell's atoms again at its volume, to 0.003 eV/Å, and found its force constants by perturbation theory, at 500 eV and Γ. They were interpolated to 4×4×4 wavevectors, with the long-ranged forces of the Born charges. A mode's diffusivity sums its couplings to the others by the heat flux, and we gave that sum's delta function a Gaussian's standard deviation of 1.1 meV, which is four spacings of the lower half of the modes. The modes have Bose–Einstein statistics, and the structure is frozen at every temperature. Anharmonicity, the long free paths of sound waves, any electrons' heat and a film's interfaces are left out.", "known_error": "It usually reads low, and it failed its check on films. For about 55 bulk oxide glasses at room temperature, it gave a median 0.8 of the measured value, and 0.65 to 1.1 for eight in ten. About a quarter of those were measured as diffusivities, which we multiplied by our own heat capacities. For 19 oxide and nitride films the median was 0.8 too, but that range was 0.5 to 1.6, and it predicted the changes between one laboratory's films no better than assuming none. In–Zn and In–Ga–Zn oxides read 0.45 to 0.75, and no oxide of Hf or Zr could be checked. Other temperatures are nearly unchecked, and the cold values can be much lower still, as Si₃N₄'s was at 100 K.", "at_300_k_w_per_m_k": 0.718, "along_x_y_and_z_at_300_k_w_per_m_k": [0.719, 0.73, 0.703], "by_temperature_w_per_m_k": {"100 K": 0.386, "150 K": 0.512, "200 K": 0.602, "250 K": 0.668, "300 K": 0.718, "400 K": 0.783, "500 K": 0.821, "600 K": 0.845}}, "dielectric_response": {"method": "Perturbation theory in r²SCAN+rVV10 by our DFT code, on a shifted 2×2×2 mesh, with the ions' part from the harmonic modes at Γ. One soft mode can dominate that part in a cell.", "known_error": "These weren't themselves checked against measurements. In 356 oxide cells both constants were a median 2% above those of a method in VASP, whose static constant erred by about 25% against measured oxides. That one was 1.6 to 1.8 times too high for five of nine films with much La or Zr, and only 0.4 to 0.6 of the four highest measured constants, those of Nb₂O₅, SrTa₂O₆, LaLuO₃ and a bismuth borate.", "electronic_dielectric_constant": 4.06, "static_dielectric_constant": 18.1, "mean_born_charges_e": {"Ba": 2.88, "O": -2.43, "Si": 4.17, "Ta": 5.88, "Zr": 5.44}}, "run_times": ["r²SCAN+rVV10 relaxation, perturbation theory with a field and Allen–Feldman sums in our DFT code (102 atoms): 620 s on 16 vCPUs (AMD EPYC)."]}